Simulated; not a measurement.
{"formula": "Rh6IrCu", "space_group": "P4/mmm", "property": "orbital make-up of the electronic states", "method": {"name": "r²SCAN, with Löwdin's projections of the states", "program": "our DFT code", "known_error": "In our tests on 61 crystals, our DFT code and VASP agreed within 0.05 eV on a centre and 1 point on a share nine times in ten, but another choice of orbitals often changes a share by 10 to 60% of itself, and typically moves a centre by 0.1 eV, or by 0.3 for an early metal's d and 0.7 for a metal's p."}, "notes": ["Our DFT code projects the states on free atoms' orbitals, made orthogonal by Löwdin's method, and our own script averages over energy, so counts and shares are approximate.", "A shell's centre is the mean energy of the middle 80% of its filled states, over all its element's atoms, and its marks are the means around their 10% and 90% points. Its count includes its share of the bonds, so a formally empty shell has one too.", "Energies are from the Fermi level, and states are counted down to −12 eV. A shell may have gaps between its marks, so its centre is a mean and needn't be a level. Weight in a distant band can pull a mark far out, and the centre too.", "Densities of states are of both spins, and are converged to about 5%, except beside narrow peaks and in dips. Those at the Fermi level are averaged over about 0.1 eV, so beside a steep edge they take in its tail.", "The rest of the states lies in shells that aren't named, such as most elements' outer s, or in no orbital, as between the atoms. Most metals' empty p shells aren't projected on, so their neighbours' counts and shares take in part of that weight.", "These states are calculated without spin–orbit coupling, which would split Ir 5d."], "structure": {"cell": {"a": 3.792, "c": 7.548}, "sites": [["Rh", "1a", 0, 0, 0], ["Rh", "1b", 0, 0, 0.5], ["Rh", "4i", 0, 0.5, 0.2498], ["Ir", "1c", 0.5, 0.5, 0], ["Cu", "1d", 0.5, 0.5, 0.5]], "relaxed_in": "r²SCAN", "starting_structure": "a calculated one from the Alexandria database"}, "values": {"filled_shells": {"Rh 4d": {"electrons_per_atom": 8.2, "centre_eV": -3.01, "lower_mark_eV": -5.6, "upper_mark_eV": -0.6}, "Ir 5d": {"electrons_per_atom": 7.7, "centre_eV": -3.85, "lower_mark_eV": -6.0, "upper_mark_eV": -0.9}, "Cu 3d": {"electrons_per_atom": 9.7, "centre_eV": -2.7, "lower_mark_eV": -4.3, "upper_mark_eV": -1.2}}, "states_at_the_fermi_level_per_eV_per_atom": 1.27, "mean_states_per_eV_per_atom_in_ranges_from_the_fermi_level": {"−1.5 to 0 eV": 1.29, "−0.3 to 0 eV": 1.18, "0 to 0.3 eV": 1.11, "0 to 1.5 eV": 0.93}, "shares_at_the_fermi_level_percent": {"Rh 4d": 76, "Ir 5d": 11, "Cu 3d": 6, "the rest": 6}, "states_at_the_fermi_level_per_eV_per_atom_of_its_element": {"Rh 4d": 1.29, "Ir 5d": 1.15, "Cu 3d": 0.63}}, "ground_state": {"method": "r²SCAN", "program": "our DFT code", "energy_above_hull_meV_per_atom": 31, "magnetic_order": "none"}, "notes_on_the_results": {"notes": ["Within 1.5 eV of the Fermi level the density of states, per eV and atom and averaged over about 0.1 eV, is highest (1.61) at +0.65 eV. Within 1.5 eV of the Fermi level it is lowest (0.26) at the upper end of that range."]}, "run_times": {"this_property": ["Our DFT code, r²SCAN single point with density of states (8 atoms, 405 k-points, 2,601-point k-mesh for the density of states): 59 s on 4 vCPUs (Intel Xeon)."]}}